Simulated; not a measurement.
{"material": "amorphous Sc₂Ti₂O₇ on 4H-SiC", "family": "amorphous insulators on GaN and silicon carbide", "design": {"channel": "4H-SiC", "host": "Ti", "guest": "Sc", "share": 0.5, "nitrogen": 0}, "what": "one periodic stack of amorphous Sc₂Ti₂O₇ and 4H-SiC(0001), with two interfaces", "formula": "Sc18Ti18C120H24O75Si120", "method": "Quenched from the melt with the learned potential PET-MAD, and partly relaxed in r²SCAN with the channel's inner planes held. The barriers use this stack's line-up, HSE06 edges for the channel, and dielectric-dependent PBE0 edges for the vibrating glass. The channel is two mirrored halves, whose backs are capped with hydrogen and face each other across a gap.", "check_against_measurements": {"summary": "Barriers for holes were compared with 18 photoemission values from three groups, mostly of simple oxides on GaN. A change of insulator within one group's values was 0.63 eV off, against 1.03 eV for predicting no change, but among the metal oxides alone it was hardly better than predicting no change. Barriers for electrons failed the same check (1.6 eV off, no better than no change), and oxynitrides, the interface's own dipole and the other properties are unchecked.", "properties": {"barrier for holes": {"bar": "missed, with an error in a change of 0.63 eV, where 0.5 was allowed and predicting no change gives 1.03", "least_change_taken_as_resolved": "0.65 eV"}}, "failed": {"barrier for electrons": "an error in a change of 1.63 eV, against a bar of 0.50 and 1.60 for predicting no change"}}, "known_limit": "Against 12 measured cases on GaN and SiC, ten of this method's conduction edges were within about 0.8 eV, as often high as low. MgO's was about 3 eV too low, and that of an oxide of Al and Ti 1.5 eV too high. So a change in the barrier for electrons between insulators was no better than predicting none.", "caveats": ["By our own rule, a cell is partly crystallised if its cations' strongest Bragg peak is over half a perfect crystal's. Glassy ones have 0.15 to 0.4 of it, and some lie between.", "The hybrid's gaps of these glasses can miss those of real films by about 2 eV either way. Silica's is 9.9 eV against a measured 8.9 (Afanas'ev and Stesmans, 2000), and MgO's barriers on GaN are 2.3 eV for holes and 0.1 for electrons, against a measured 1.2 and 2.8 (Supardan and colleagues, 2019)."], "quench_ps": 13.8, "partly_crystallised": false, "strongest_bragg_peak_of_the_cations": 0.353, "barriers_ev": {"electrons": -0.598, "holes": 2.548}, "r2scan_gap_at_one_k_point_ev": 1.597, "largest_force_left_ev_angstrom": 0.066, "structure_from_learned_potential": {"lattice_angstrom": [[9.228, 5.328, 0.0], [-9.228, 5.328, 0.0], [0.0, 0.0, 43.33]], "sites_fractional": [["Si", 0.0032, 0.503, 0.6332], ["Si", 0.1725, 0.838, 0.6332], ["Si", 0.003, 0.002, 0.6333], ["Si", 0.167, 0.3353, 0.6342], ["Si", 0.3344, 0.668, 0.6321], ["Si", 0.336, 0.1701, 0.6332], ["Si", 0.501, 0.5046, 0.6321], ["Si", 0.6679, 0.8366, 0.6326], ["Si", 0.5059, 0.0047, 0.6322], ["Si", 0.6676, 0.3403, 0.6327], ["Si", 0.8352, 0.6688, 0.632], ["Si", 0.8362, 0.1693, 0.6318], ["C", 0.1692, 0.6695, 0.6181], ["C", 0.3389, 0.0045, 0.6179], ["C", 0.1681, 0.169, 0.619], ["C", 0.3339, 0.5012, 0.6181], ["C", 0.5016, 0.8359, 0.6181], ["C", 0.5009, 0.3378, 0.618], ["C", 0.6685, 0.6707, 0.6179], ["C", 0.8353, 0.0011, 0.6182], ["C", 0.6698, 0.1726, 0.6185], ["C", 0.836, 0.5028, 0.6181], ["C", 0.0027, 0.8353, 0.6188], ["C", 0.0017, 0.3352, 0.6182], ["Si", 0.1671, 0.6672, 0.5747], ["Si", 0.3344, 0.0007, 0.5746], ["Si", 0.1668, 0.1672, 0.5751], ["Si", 0.333, 0.4997, 0.5745], ["Si", 0.4999, 0.8337, 0.5744], ["Si", 0.4999, 0.334, 0.5745], ["Si", 0.6669, 0.6675, 0.5743], ["Si", 0.8338, 1.0, 0.5745], ["Si", 0.667, 0.168, 0.5745], ["Si", 0.8339, 0.5003, 0.5746], ["Si", 0.0005, 0.8337, 0.5748], ["Si", 0.0004, 0.3336, 0.5747], ["C", 0.1667, 0.5, 0.5599], ["C", 0.3333, 0.8333, 0.5599], ["C", 0.1667, 1.0, 0.5599], ["C", 0.3333, 0.3333, 0.5599], ["C", 0.5, 0.6667, 0.5599], ["C", 0.5, 0.1667, 0.5599], ["C", 0.6667, 0.5, 0.5599], ["C", 0.8333, 0.8333, 0.5599], ["C", 0.6667, 1.0, 0.5599], ["C", 0.8333, 0.3333, 0.5599], ["C", 0.0, 0.6667, 0.5599], ["C", 0.0, 0.1667, 0.5599], ["Si", 0.1667, 0.5, 0.5162], ["Si", 0.3333, 0.8333, 0.5162], ["Si", 0.1667, 1.0, 0.5162], ["Si", 0.3333, 0.3333, 0.5162], ["Si", 0.5, 0.6667, 0.5162], ["Si", 0.5, 0.1667, 0.5162], ["Si", 0.6667, 0.5, 0.5162], ["Si", 0.8333, 0.8333, 0.5162], ["Si", 0.6667, 1.0, 0.5162], ["Si", 0.8333, 0.3333, 0.5162], ["Si", 0.0, 0.6667, 0.5162], ["Si", 0.0, 0.1667, 0.5162], ["C", 0.1667, 0.6667, 0.5017], ["C", 0.3333, 0.0, 0.5017], ["C", 0.1667, 0.1667, 0.5017], ["C", 0.3333, 0.5, 0.5017], ["C", 0.5, 0.8333, 0.5017], ["C", 0.5, 0.3333, 0.5017], ["C", 0.6667, 0.6667, 0.5017], ["C", 0.8333, 0.0, 0.5017], ["C", 0.6667, 0.1667, 0.5017], ["C", 0.8333, 0.5, 0.5017], ["C", 0.0, 0.8333, 0.5017], ["C", 0.0, 0.3333, 0.5017], ["Si", 0.1667, 0.6667, 0.4581], ["Si", 0.3333, 0.0, 0.4581], ["Si", 0.1667, 0.1667, 0.4581], ["Si", 0.3333, 0.5, 0.4581], ["Si", 0.5, 0.8333, 0.4581], ["Si", 0.5, 0.3333, 0.4581], ["Si", 0.6667, 0.6667, 0.4581], ["Si", 0.8333, 0.0, 0.4581], ["Si", 0.6667, 0.1667, 0.4581], ["Si", 0.8333, 0.5, 0.4581], ["Si", 0.0, 0.8333, 0.4581], ["Si", 0.0, 0.3333, 0.4581], ["C", 1.0, 0.5, 0.4437], ["C", 0.1667, 0.8333, 0.4437], ["C", 0.0, 0.0, 0.4437], ["C", 0.1667, 0.3333, 0.4437], ["C", 0.3333, 0.6667, 0.4437], ["C", 0.3333, 0.1667, 0.4437], ["C", 0.5, 0.5, 0.4437], ["C", 0.6667, 0.8333, 0.4437], ["C", 0.5, 1.0, 0.4437], ["C", 0.6667, 0.3333, 0.4437], ["C", 0.8333, 0.6667, 0.4437], ["C", 0.8333, 0.1667, 0.4437], ["Si", 1.0, 0.5, 0.4], ["Si", 0.1667, 0.8333, 0.4], ["Si", 0.0, 0.0, 0.4], ["Si", 0.1667, 0.3333, 0.4], ["Si", 0.3333, 0.6667, 0.4], ["Si", 0.3333, 0.1667, 0.4], ["Si", 0.5, 0.5, 0.4], ["Si", 0.6667, 0.8333, 0.4], ["Si", 0.5, 1.0, 0.4], ["Si", 0.6667, 0.3333, 0.4], ["Si", 0.8333, 0.6667, 0.4], ["Si", 0.8333, 0.1667, 0.4], ["C", 0.1667, 0.6667, 0.3855], ["C", 0.3333, 0.0, 0.3855], ["C", 0.1667, 0.1667, 0.3855], ["C", 0.3333, 0.5, 0.3855], ["C", 0.5, 0.8333, 0.3855], ["C", 0.5, 0.3333, 0.3855], ["C", 0.6667, 0.6667, 0.3855], ["C", 0.8333, 0.0, 0.3855], ["C", 0.6667, 0.1667, 0.3855], ["C", 0.8333, 0.5, 0.3855], ["C", 0.0, 0.8333, 0.3855], ["C", 0.0, 0.3333, 0.3855], ["H", 0.1667, 0.6667, 0.3608], ["H", 0.3333, 0.0, 0.3608], ["H", 0.1667, 0.1667, 0.3608], ["H", 0.3333, 0.5, 0.3608], ["H", 0.5, 0.8333, 0.3608], ["H", 0.5, 0.3333, 0.3608], ["H", 0.6667, 0.6667, 0.3608], ["H", 0.8333, 0.0, 0.3608], ["H", 0.6667, 0.1667, 0.3608], ["H", 0.8333, 0.5, 0.3608], ["H", 0.0, 0.8333, 0.3608], ["H", 0.0, 0.3333, 0.3608], ["Si", 0.9981, 0.5034, 0.9999], ["Si", 0.1645, 0.8367, 0.9988], ["Si", 1.0, 0.0022, 0.9999], ["Si", 0.1635, 0.34, 0.9996], ["Si", 0.335, 0.6752, 0.9998], ["Si", 0.3323, 0.171, 0.9988], ["Si", 0.4974, 0.5029, 0.9993], ["Si", 0.6643, 0.8376, 0.0003], ["Si", 0.4998, 0.0046, 0.0004], ["Si", 0.6648, 0.3385, 0.999], ["Si", 0.8325, 0.6724, 0.9982], ["Si", 0.8349, 0.1759, 0.0007], ["C", 0.1661, 0.6704, 0.0138], ["C", 0.3318, 0.0033, 0.0139], ["C", 0.165, 0.1715, 0.0135], ["C", 0.3326, 0.505, 0.0139], ["C", 0.5003, 0.8382, 0.0152], ["C", 0.4984, 0.3377, 0.0144], ["C", 0.665, 0.6699, 0.0136], ["C", 0.8326, 0.0046, 0.0139], ["C", 0.6664, 0.172, 0.0142], ["C", 0.8322, 0.5055, 0.0135], ["C", 0.9982, 0.8357, 0.0145], ["C", 0.9995, 0.3387, 0.0156], ["Si", 0.1666, 0.6673, 0.0576], ["Si", 0.3329, 0.0005, 0.0576], ["Si", 0.1665, 0.1675, 0.0575], ["Si", 0.3333, 0.5007, 0.0577], ["Si", 0.5, 0.834, 0.0583], ["Si", 0.4997, 0.3341, 0.0577], ["Si", 0.6665, 0.6669, 0.0576], ["Si", 0.8332, 0.0007, 0.0578], ["Si", 0.6666, 0.1678, 0.0579], ["Si", 0.8331, 0.5013, 0.0575], ["Si", 0.9996, 0.8334, 0.0578], ["Si", 0.0001, 0.3343, 0.0584], ["C", 0.1667, 0.5, 0.0725], ["C", 0.3333, 0.8333, 0.0725], ["C", 0.1667, 1.0, 0.0725], ["C", 0.3333, 0.3333, 0.0725], ["C", 0.5, 0.6667, 0.0725], ["C", 0.5, 0.1667, 0.0725], ["C", 0.6667, 0.5, 0.0725], ["C", 0.8333, 0.8333, 0.0725], ["C", 0.6667, 1.0, 0.0725], ["C", 0.8333, 0.3333, 0.0725], ["C", 0.0, 0.6667, 0.0725], ["C", 0.0, 0.1667, 0.0725], ["Si", 0.1667, 0.5, 0.1162], ["Si", 0.3333, 0.8333, 0.1162], ["Si", 0.1667, 1.0, 0.1162], ["Si", 0.3333, 0.3333, 0.1162], ["Si", 0.5, 0.6667, 0.1162], ["Si", 0.5, 0.1667, 0.1162], ["Si", 0.6667, 0.5, 0.1162], ["Si", 0.8333, 0.8333, 0.1162], ["Si", 0.6667, 1.0, 0.1162], ["Si", 0.8333, 0.3333, 0.1162], ["Si", 0.0, 0.6667, 0.1162], ["Si", 0.0, 0.1667, 0.1162], ["C", 0.1667, 0.6667, 0.1308], ["C", 0.3333, 0.0, 0.1308], ["C", 0.1667, 0.1667, 0.1308], ["C", 0.3333, 0.5, 0.1308], ["C", 0.5, 0.8333, 0.1308], ["C", 0.5, 0.3333, 0.1308], ["C", 0.6667, 0.6667, 0.1308], ["C", 0.8333, 0.0, 0.1308], ["C", 0.6667, 0.1667, 0.1308], ["C", 0.8333, 0.5, 0.1308], ["C", 0.0, 0.8333, 0.1308], ["C", 0.0, 0.3333, 0.1308], ["Si", 0.1667, 0.6667, 0.1743], ["Si", 0.3333, 0.0, 0.1743], ["Si", 0.1667, 0.1667, 0.1743], ["Si", 0.3333, 0.5, 0.1743], ["Si", 0.5, 0.8333, 0.1743], ["Si", 0.5, 0.3333, 0.1743], ["Si", 0.6667, 0.6667, 0.1743], ["Si", 0.8333, 0.0, 0.1743], ["Si", 0.6667, 0.1667, 0.1743], ["Si", 0.8333, 0.5, 0.1743], ["Si", 0.0, 0.8333, 0.1743], ["Si", 0.0, 0.3333, 0.1743], ["C", 1.0, 0.5, 0.1887], ["C", 0.1667, 0.8333, 0.1887], ["C", 0.0, 0.0, 0.1887], ["C", 0.1667, 0.3333, 0.1887], ["C", 0.3333, 0.6667, 0.1887], ["C", 0.3333, 0.1667, 0.1887], ["C", 0.5, 0.5, 0.1887], ["C", 0.6667, 0.8333, 0.1887], ["C", 0.5, 1.0, 0.1887], ["C", 0.6667, 0.3333, 0.1887], ["C", 0.8333, 0.6667, 0.1887], ["C", 0.8333, 0.1667, 0.1887], ["Si", 1.0, 0.5, 0.2324], ["Si", 0.1667, 0.8333, 0.2324], ["Si", 0.0, 0.0, 0.2324], ["Si", 0.1667, 0.3333, 0.2324], ["Si", 0.3333, 0.6667, 0.2324], ["Si", 0.3333, 0.1667, 0.2324], ["Si", 0.5, 0.5, 0.2324], ["Si", 0.6667, 0.8333, 0.2324], ["Si", 0.5, 1.0, 0.2324], ["Si", 0.6667, 0.3333, 0.2324], ["Si", 0.8333, 0.6667, 0.2324], ["Si", 0.8333, 0.1667, 0.2324], ["C", 0.1667, 0.6667, 0.247], ["C", 0.3333, 0.0, 0.247], ["C", 0.1667, 0.1667, 0.247], ["C", 0.3333, 0.5, 0.247], ["C", 0.5, 0.8333, 0.247], ["C", 0.5, 0.3333, 0.247], ["C", 0.6667, 0.6667, 0.247], ["C", 0.8333, 0.0, 0.247], ["C", 0.6667, 0.1667, 0.247], ["C", 0.8333, 0.5, 0.247], ["C", 0.0, 0.8333, 0.247], ["C", 0.0, 0.3333, 0.247], ["H", 0.1667, 0.6667, 0.2717], ["H", 0.3333, 0.0, 0.2717], ["H", 0.1667, 0.1667, 0.2717], ["H", 0.3333, 0.5, 0.2717], ["H", 0.5, 0.8333, 0.2717], ["H", 0.5, 0.3333, 0.2717], ["H", 0.6667, 0.6667, 0.2717], ["H", 0.8333, 0.0, 0.2717], ["H", 0.6667, 0.1667, 0.2717], ["H", 0.8333, 0.5, 0.2717], ["H", 0.0, 0.8333, 0.2717], ["H", 0.0, 0.3333, 0.2717], ["O", 0.669, 0.9994, 0.909], ["Ti", 0.7608, 0.0286, 0.7637], ["O", 0.821, 0.1493, 0.6695], ["O", 0.503, 0.996, 0.9628], ["Ti", 0.9232, 0.176, 0.8223], ["O", 0.7141, 0.1457, 0.788], ["O", 0.6562, 0.3395, 0.9618], ["O", 0.4835, 0.6972, 0.9116], ["O", 0.0302, 0.364, 0.8127], ["O", 0.8097, 0.8106, 0.8454], ["O", 0.1492, 0.9196, 0.8431], ["Ti", 0.0406, 0.455, 0.7703], ["O", 0.1041, 0.3412, 0.7523], ["O", 0.5949, 0.5001, 0.9028], ["Ti", 0.1401, 0.1784, 0.8883], ["Ti", 0.6703, 0.5157, 0.6919], ["O", 0.8171, 0.6549, 0.67], ["O", 0.5694, 0.4565, 0.8369], ["O", 0.515, 0.5238, 0.6707], ["Sc", 0.5578, 0.989, 0.82], ["O", 0.1475, 0.0848, 0.7367], ["O", 0.8288, 0.6861, 0.9599], ["O", 0.3917, 0.9051, 0.7852], ["Sc", 0.8412, 0.0227, 0.9387], ["O", 0.2988, 0.1236, 0.7882], ["O", 0.3442, 0.1677, 0.6704], ["Sc", 0.1541, 0.4918, 0.6974], ["Sc", 0.6612, 0.2617, 0.7548], ["O", 0.1413, 0.5026, 0.9093], ["O", 0.6545, 0.84, 0.671], ["Ti", 0.4228, 0.2535, 0.8184], ["O", 0.7284, 0.1448, 0.7296], ["Sc", 0.186, 0.7707, 0.818], ["Ti", 0.9707, 0.801, 0.8576], ["O", 0.3678, 0.8838, 0.8452], ["Sc", 0.3138, 0.516, 0.9345], ["O", 0.1493, 0.8333, 0.9616], ["O", 0.792, 0.4015, 0.8482], ["O", 0.6825, 0.4434, 0.7323], ["Sc", 0.6872, 0.2291, 0.877], ["O", 0.3514, 0.6912, 0.962], ["Ti", 0.4556, 0.4303, 0.8731], ["O", 0.9893, 0.4884, 0.9623], ["Ti", 0.4914, 0.8734, 0.9323], ["O", 0.1089, 0.8162, 0.7771], ["O", 0.8269, 0.8563, 0.9091], ["Ti", 0.6927, 0.0211, 0.6967], ["O", 0.3922, 0.3706, 0.7488], ["O", 0.4558, 0.1165, 0.7375], ["O", 0.8339, 0.9889, 0.7247], ["Sc", 0.3359, 0.0276, 0.8735], ["O", 0.5058, 0.1912, 0.8983], ["O", 0.0011, 0.9993, 0.6712], ["O", 0.9857, 0.7061, 0.8926], ["Ti", 0.7651, 0.4851, 0.8128], ["Sc", 0.991, 0.5316, 0.8743], ["Sc", 0.614, 0.6904, 0.8203], ["O", 0.4941, 0.5066, 0.9605], ["O", 0.1577, 0.3615, 0.962], ["Sc", 0.6626, 0.6759, 0.9315], ["O", 0.8518, 0.1905, 0.9627], ["O", 0.2054, 0.6136, 0.7859], ["O", 0.5455, 0.8556, 0.7233], ["Ti", 0.9883, 0.9723, 0.7125], ["O", 0.9533, 0.6553, 0.8314], ["O", 0.0077, 0.1267, 0.8531], ["Sc", 0.7609, 0.9422, 0.8724], ["O", 0.4486, 0.5985, 0.7896], ["Ti", 0.0596, 0.7329, 0.7394], ["O", 0.582, 0.3454, 0.7881], ["Sc", 0.355, 0.0166, 0.693], ["O", 0.9918, 0.992, 0.962], ["O", 0.609, 0.6281, 0.7238], ["O", 0.0006, 0.1867, 0.9119], ["Ti", 0.2195, 0.2516, 0.764], ["Sc", 0.3764, 0.7295, 0.872], ["O", 0.0147, 0.5067, 0.6703], ["O", 0.3402, 0.5979, 0.7261], ["O", 0.3394, 0.6584, 0.6703], ["Sc", 0.0164, 0.8438, 0.9329], ["O", 0.1907, 0.8546, 0.67], ["Sc", 0.4214, 0.7394, 0.7628], ["O", 0.6634, 0.8423, 0.9617], ["O", 0.3659, 0.8721, 0.9043], ["O", 0.6608, 0.3627, 0.6705], ["O", 0.3237, 0.2318, 0.8578], ["O", 0.3058, 0.3482, 0.9056], ["Ti", 0.5841, 0.5102, 0.7579], ["O", 0.9418, 0.7883, 0.7229], ["O", 0.5035, 0.1521, 0.8364], ["O", 0.5748, 0.8314, 0.8477], ["Ti", 0.3086, 0.9908, 0.7626], ["O", 0.3372, 0.1794, 0.9617], ["O", 0.2616, 0.3166, 0.8049], ["Ti", 0.9904, 0.364, 0.9334], ["O", 0.0399, 0.5491, 0.7338], ["O", 0.9248, 0.0812, 0.787], ["Sc", 0.4977, 0.3083, 0.935], ["O", 0.2432, 0.8598, 0.7275], ["O", 0.4019, 0.5528, 0.8544], ["Sc", 0.2603, 0.4951, 0.8176], ["O", 0.1438, 0.0176, 0.8993], ["O", 0.5237, 0.0111, 0.6712], ["O", 0.8615, 0.3551, 0.9032], ["O", 0.1652, 0.3467, 0.6715], ["O", 0.1803, 0.61, 0.8486], ["O", 0.72, 0.6216, 0.7898], ["Ti", 0.4924, 0.6863, 0.6997], ["O", 0.753, 0.1116, 0.8477], ["O", 0.6289, 0.8711, 0.7859], ["O", 0.8583, 0.4419, 0.7817]]}, "structure_after_r2scan": {"lattice_angstrom": [[9.228, 5.328, 0.0], [-9.228, 5.328, 0.0], [0.0, 0.0, 43.33]], "sites_fractional": [["Si", 0.0003, 0.4997, 0.6329], ["Si", 0.1685, 0.8332, 0.6329], ["Si", 0.9996, 0.9967, 0.6334], ["Si", 0.1642, 0.3309, 0.6339], ["Si", 0.332, 0.6638, 0.6321], ["Si", 0.3338, 0.1653, 0.6336], ["Si", 0.4987, 0.5, 0.6317], ["Si", 0.6646, 0.8313, 0.6324], ["Si", 0.5023, 0.9998, 0.6326], ["Si", 0.6655, 0.3359, 0.6322], ["Si", 0.8318, 0.6641, 0.6316], ["Si", 0.8328, 0.1644, 0.632], ["C", 0.1672, 0.666, 0.6181], ["C", 0.336, 0.0001, 0.6181], ["C", 0.1658, 0.1647, 0.6194], ["C", 0.3317, 0.4975, 0.6181], ["C", 0.4992, 0.8323, 0.6183], ["C", 0.4983, 0.3334, 0.6181], ["C", 0.666, 0.6668, 0.6178], ["C", 0.8328, 0.9973, 0.6185], ["C", 0.6669, 0.168, 0.6188], ["C", 0.8337, 0.4992, 0.6178], ["C", 0.9996, 0.8312, 0.6186], ["C", 0.9984, 0.3312, 0.6184], ["Si", 0.1669, 0.6666, 0.5746], ["Si", 0.3341, 0.0, 0.5746], ["Si", 0.1664, 0.1663, 0.5752], ["Si", 0.3328, 0.4991, 0.5745], ["Si", 0.4994, 0.833, 0.5744], ["Si", 0.4993, 0.3332, 0.5745], ["Si", 0.6665, 0.6669, 0.5742], ["Si", 0.8335, 0.9993, 0.5746], ["Si", 0.6665, 0.1672, 0.5746], ["Si", 0.8336, 0.4997, 0.5744], ["Si", 0.9999, 0.8329, 0.5747], ["Si", 0.9996, 0.3328, 0.5747], ["C", 0.1667, 0.5, 0.5599], ["C", 0.3333, 0.8333, 0.5599], ["C", 0.1667, 1.0, 0.5599], ["C", 0.3333, 0.3333, 0.5599], ["C", 0.5, 0.6667, 0.5599], ["C", 0.5, 0.1667, 0.5599], ["C", 0.6667, 0.5, 0.5599], ["C", 0.8333, 0.8333, 0.5599], ["C", 0.6667, 1.0, 0.5599], ["C", 0.8333, 0.3333, 0.5599], ["C", 0.0, 0.6667, 0.5599], ["C", 0.0, 0.1667, 0.5599], ["Si", 0.1667, 0.5, 0.5162], ["Si", 0.3333, 0.8333, 0.5162], ["Si", 0.1667, 1.0, 0.5162], ["Si", 0.3333, 0.3333, 0.5162], ["Si", 0.5, 0.6667, 0.5162], ["Si", 0.5, 0.1667, 0.5162], ["Si", 0.6667, 0.5, 0.5162], ["Si", 0.8333, 0.8333, 0.5162], ["Si", 0.6667, 1.0, 0.5162], ["Si", 0.8333, 0.3333, 0.5162], ["Si", 0.0, 0.6667, 0.5162], ["Si", 0.0, 0.1667, 0.5162], ["C", 0.1667, 0.6667, 0.5017], ["C", 0.3333, 0.0, 0.5017], ["C", 0.1667, 0.1667, 0.5017], ["C", 0.3333, 0.5, 0.5017], ["C", 0.5, 0.8333, 0.5017], ["C", 0.5, 0.3333, 0.5017], ["C", 0.6667, 0.6667, 0.5017], ["C", 0.8333, 0.0, 0.5017], ["C", 0.6667, 0.1667, 0.5017], ["C", 0.8333, 0.5, 0.5017], ["C", 0.0, 0.8333, 0.5017], ["C", 0.0, 0.3333, 0.5017], ["Si", 0.1667, 0.6667, 0.4581], ["Si", 0.3333, 0.0, 0.4581], ["Si", 0.1667, 0.1667, 0.4581], ["Si", 0.3333, 0.5, 0.4581], ["Si", 0.5, 0.8333, 0.4581], ["Si", 0.5, 0.3333, 0.4581], ["Si", 0.6667, 0.6667, 0.4581], ["Si", 0.8333, 0.0, 0.4581], ["Si", 0.6667, 0.1667, 0.4581], ["Si", 0.8333, 0.5, 0.4581], ["Si", 0.0, 0.8333, 0.4581], ["Si", 0.0, 0.3333, 0.4581], ["C", 1.0, 0.5, 0.4437], ["C", 0.1667, 0.8333, 0.4437], ["C", 0.0, 0.0, 0.4437], ["C", 0.1667, 0.3333, 0.4437], ["C", 0.3333, 0.6667, 0.4437], ["C", 0.3333, 0.1667, 0.4437], ["C", 0.5, 0.5, 0.4437], ["C", 0.6667, 0.8333, 0.4437], ["C", 0.5, 1.0, 0.4437], ["C", 0.6667, 0.3333, 0.4437], ["C", 0.8333, 0.6667, 0.4437], ["C", 0.8333, 0.1667, 0.4437], ["Si", 1.0, 0.5, 0.4], ["Si", 0.1667, 0.8333, 0.4], ["Si", 0.0, 0.0, 0.4], ["Si", 0.1667, 0.3333, 0.4], ["Si", 0.3333, 0.6667, 0.4], ["Si", 0.3333, 0.1667, 0.4], ["Si", 0.5, 0.5, 0.4], ["Si", 0.6667, 0.8333, 0.4], ["Si", 0.5, 1.0, 0.4], ["Si", 0.6667, 0.3333, 0.4], ["Si", 0.8333, 0.6667, 0.4], ["Si", 0.8333, 0.1667, 0.4], ["C", 0.1667, 0.6667, 0.3855], ["C", 0.3333, 0.0, 0.3855], ["C", 0.1667, 0.1667, 0.3855], ["C", 0.3333, 0.5, 0.3855], ["C", 0.5, 0.8333, 0.3855], ["C", 0.5, 0.3333, 0.3855], ["C", 0.6667, 0.6667, 0.3855], ["C", 0.8333, 0.0, 0.3855], ["C", 0.6667, 0.1667, 0.3855], ["C", 0.8333, 0.5, 0.3855], ["C", 0.0, 0.8333, 0.3855], ["C", 0.0, 0.3333, 0.3855], ["H", 0.1667, 0.6667, 0.3608], ["H", 0.3333, 0.0, 0.3608], ["H", 0.1667, 0.1667, 0.3608], ["H", 0.3333, 0.5, 0.3608], ["H", 0.5, 0.8333, 0.3608], ["H", 0.5, 0.3333, 0.3608], ["H", 0.6667, 0.6667, 0.3608], ["H", 0.8333, 0.0, 0.3608], ["H", 0.6667, 0.1667, 0.3608], ["H", 0.8333, 0.5, 0.3608], ["H", 0.0, 0.8333, 0.3608], ["H", 0.0, 0.3333, 0.3608], ["Si", 0.999, 0.4993, 0.9999], ["Si", 0.1655, 0.8329, 0.9993], ["Si", 0.0001, 0.9979, 0.9999], ["Si", 0.1647, 0.3359, 0.0004], ["Si", 0.3362, 0.6707, 0.9999], ["Si", 0.3329, 0.1667, 0.9994], ["Si", 0.4988, 0.4985, 0.0002], ["Si", 0.6653, 0.8341, 0.0002], ["Si", 0.4998, 0.0005, 0.0006], ["Si", 0.6652, 0.3342, 0.9989], ["Si", 0.8338, 0.668, 0.9992], ["Si", 0.8361, 0.1715, 0.0004], ["C", 0.1673, 0.6667, 0.0135], ["C", 0.3325, 0.9997, 0.0141], ["C", 0.1654, 0.1676, 0.0135], ["C", 0.3337, 0.5016, 0.0141], ["C", 0.5008, 0.8347, 0.015], ["C", 0.4993, 0.3337, 0.0146], ["C", 0.6661, 0.6669, 0.0137], ["C", 0.8334, 0.0012, 0.0138], ["C", 0.6673, 0.1683, 0.0138], ["C", 0.8331, 0.5012, 0.0135], ["C", 0.9994, 0.8327, 0.0147], ["C", 0.0001, 0.3352, 0.0154], ["Si", 0.1667, 0.6666, 0.0576], ["Si", 0.333, 0.9998, 0.0577], ["Si", 0.1663, 0.1667, 0.0576], ["Si", 0.3333, 0.5002, 0.058], ["Si", 0.5, 0.8334, 0.0583], ["Si", 0.4999, 0.3334, 0.0579], ["Si", 0.6666, 0.6665, 0.0578], ["Si", 0.8332, 0.0001, 0.0578], ["Si", 0.6667, 0.1671, 0.0578], ["Si", 0.8332, 0.5003, 0.0576], ["Si", 0.9998, 0.833, 0.058], ["Si", 0.9999, 0.3336, 0.0584], ["C", 0.1667, 0.5, 0.0725], ["C", 0.3333, 0.8333, 0.0725], ["C", 0.1667, 1.0, 0.0725], ["C", 0.3333, 0.3333, 0.0725], ["C", 0.5, 0.6667, 0.0725], ["C", 0.5, 0.1667, 0.0725], ["C", 0.6667, 0.5, 0.0725], ["C", 0.8333, 0.8333, 0.0725], ["C", 0.6667, 1.0, 0.0725], ["C", 0.8333, 0.3333, 0.0725], ["C", 0.0, 0.6667, 0.0725], ["C", 0.0, 0.1667, 0.0725], ["Si", 0.1667, 0.5, 0.1162], ["Si", 0.3333, 0.8333, 0.1162], ["Si", 0.1667, 1.0, 0.1162], ["Si", 0.3333, 0.3333, 0.1162], ["Si", 0.5, 0.6667, 0.1162], ["Si", 0.5, 0.1667, 0.1162], ["Si", 0.6667, 0.5, 0.1162], ["Si", 0.8333, 0.8333, 0.1162], ["Si", 0.6667, 1.0, 0.1162], ["Si", 0.8333, 0.3333, 0.1162], ["Si", 0.0, 0.6667, 0.1162], ["Si", 0.0, 0.1667, 0.1162], ["C", 0.1667, 0.6667, 0.1308], ["C", 0.3333, 0.0, 0.1308], ["C", 0.1667, 0.1667, 0.1308], ["C", 0.3333, 0.5, 0.1308], ["C", 0.5, 0.8333, 0.1308], ["C", 0.5, 0.3333, 0.1308], ["C", 0.6667, 0.6667, 0.1308], ["C", 0.8333, 0.0, 0.1308], ["C", 0.6667, 0.1667, 0.1308], ["C", 0.8333, 0.5, 0.1308], ["C", 0.0, 0.8333, 0.1308], ["C", 0.0, 0.3333, 0.1308], ["Si", 0.1667, 0.6667, 0.1743], ["Si", 0.3333, 0.0, 0.1743], ["Si", 0.1667, 0.1667, 0.1743], ["Si", 0.3333, 0.5, 0.1743], ["Si", 0.5, 0.8333, 0.1743], ["Si", 0.5, 0.3333, 0.1743], ["Si", 0.6667, 0.6667, 0.1743], ["Si", 0.8333, 0.0, 0.1743], ["Si", 0.6667, 0.1667, 0.1743], ["Si", 0.8333, 0.5, 0.1743], ["Si", 0.0, 0.8333, 0.1743], ["Si", 0.0, 0.3333, 0.1743], ["C", 1.0, 0.5, 0.1887], ["C", 0.1667, 0.8333, 0.1887], ["C", 0.0, 0.0, 0.1887], ["C", 0.1667, 0.3333, 0.1887], ["C", 0.3333, 0.6667, 0.1887], ["C", 0.3333, 0.1667, 0.1887], ["C", 0.5, 0.5, 0.1887], ["C", 0.6667, 0.8333, 0.1887], ["C", 0.5, 1.0, 0.1887], ["C", 0.6667, 0.3333, 0.1887], ["C", 0.8333, 0.6667, 0.1887], ["C", 0.8333, 0.1667, 0.1887], ["Si", 1.0, 0.5, 0.2324], ["Si", 0.1667, 0.8333, 0.2324], ["Si", 0.0, 0.0, 0.2324], ["Si", 0.1667, 0.3333, 0.2324], ["Si", 0.3333, 0.6667, 0.2324], ["Si", 0.3333, 0.1667, 0.2324], ["Si", 0.5, 0.5, 0.2324], ["Si", 0.6667, 0.8333, 0.2324], ["Si", 0.5, 1.0, 0.2324], ["Si", 0.6667, 0.3333, 0.2324], ["Si", 0.8333, 0.6667, 0.2324], ["Si", 0.8333, 0.1667, 0.2324], ["C", 0.1667, 0.6667, 0.247], ["C", 0.3333, 0.0, 0.247], ["C", 0.1667, 0.1667, 0.247], ["C", 0.3333, 0.5, 0.247], ["C", 0.5, 0.8333, 0.247], ["C", 0.5, 0.3333, 0.247], ["C", 0.6667, 0.6667, 0.247], ["C", 0.8333, 0.0, 0.247], ["C", 0.6667, 0.1667, 0.247], ["C", 0.8333, 0.5, 0.247], ["C", 0.0, 0.8333, 0.247], ["C", 0.0, 0.3333, 0.247], ["H", 0.1667, 0.6667, 0.2717], ["H", 0.3333, 0.0, 0.2717], ["H", 0.1667, 0.1667, 0.2717], ["H", 0.3333, 0.5, 0.2717], ["H", 0.5, 0.8333, 0.2717], ["H", 0.5, 0.3333, 0.2717], ["H", 0.6667, 0.6667, 0.2717], ["H", 0.8333, 0.0, 0.2717], ["H", 0.6667, 0.1667, 0.2717], ["H", 0.8333, 0.5, 0.2717], ["H", 0.0, 0.8333, 0.2717], ["H", 0.0, 0.3333, 0.2717], ["O", 0.6642, 0.9946, 0.9096], ["Ti", 0.7365, 0.992, 0.7636], ["O", 0.8133, 0.139, 0.67], ["O", 0.4995, 0.987, 0.9627], ["Ti", 0.9114, 0.1313, 0.8262], ["O", 0.665, 0.0921, 0.7864], ["O", 0.6556, 0.3339, 0.9616], ["O", 0.4983, 0.6956, 0.9099], ["O", 0.0061, 0.3183, 0.8141], ["O", 0.7862, 0.7895, 0.8457], ["O", 0.1229, 0.8837, 0.8438], ["Ti", 0.0187, 0.4119, 0.7718], ["O", 0.0873, 0.3001, 0.7554], ["O", 0.5908, 0.486, 0.9028], ["Ti", 0.1431, 0.1596, 0.8907], ["Ti", 0.6666, 0.5052, 0.6918], ["O", 0.8099, 0.6471, 0.6697], ["O", 0.5534, 0.4226, 0.8369], ["O", 0.5121, 0.5153, 0.6705], ["Sc", 0.5293, 0.9484, 0.8209], ["O", 0.1315, 0.0493, 0.7356], ["O", 0.831, 0.6768, 0.9607], ["O", 0.3637, 0.8586, 0.7866], ["Sc", 0.8429, 0.0146, 0.9378], ["O", 0.2769, 0.0841, 0.7876], ["O", 0.3425, 0.1584, 0.6708], ["Sc", 0.145, 0.4818, 0.6962], ["Sc", 0.6424, 0.2265, 0.7548], ["O", 0.1599, 0.4967, 0.9103], ["O", 0.6485, 0.8292, 0.6712], ["Ti", 0.4003, 0.2175, 0.8184], ["O", 0.7237, 0.1236, 0.73], ["Sc", 0.1604, 0.7335, 0.8191], ["Ti", 0.9442, 0.7715, 0.858], ["O", 0.3372, 0.8423, 0.8473], ["Sc", 0.3246, 0.4998, 0.9352], ["O", 0.1517, 0.8261, 0.962], ["O", 0.7668, 0.3522, 0.8486], ["O", 0.6678, 0.4139, 0.7317], ["Sc", 0.6867, 0.1825, 0.8829], ["O", 0.3568, 0.6812, 0.9616], ["Ti", 0.4478, 0.403, 0.8734], ["O", 0.9933, 0.4824, 0.962], ["Ti", 0.4832, 0.8567, 0.9339], ["O", 0.0865, 0.7776, 0.7774], ["O", 0.8195, 0.8387, 0.9093], ["Ti", 0.6831, 0.0055, 0.6957], ["O", 0.3762, 0.3374, 0.7483], ["O", 0.4377, 0.0783, 0.7385], ["O", 0.8215, 0.9621, 0.7249], ["Sc", 0.3224, 0.9987, 0.8742], ["O", 0.5036, 0.1636, 0.8983], ["O", 0.9924, 0.9851, 0.6714], ["O", 0.9648, 0.6817, 0.893], ["Ti", 0.7379, 0.4389, 0.8143], ["Sc", 0.9569, 0.5018, 0.8725], ["Sc", 0.6081, 0.6745, 0.8156], ["O", 0.4962, 0.4992, 0.9613], ["O", 0.1622, 0.3561, 0.9624], ["Sc", 0.6659, 0.6587, 0.9333], ["O", 0.8563, 0.183, 0.9624], ["O", 0.1801, 0.5707, 0.7877], ["O", 0.5348, 0.8323, 0.7245], ["Ti", 0.9706, 0.9394, 0.712], ["O", 0.9178, 0.6164, 0.8332], ["O", 0.026, 0.1175, 0.8543], ["Sc", 0.6911, 0.867, 0.8766], ["O", 0.4221, 0.561, 0.7919], ["Ti", 0.0395, 0.696, 0.7396], ["O", 0.5603, 0.3083, 0.7883], ["Sc", 0.3399, 0.0006, 0.6937], ["O", 0.9891, 0.9814, 0.9619], ["O", 0.5947, 0.6025, 0.7247], ["O", 0.0097, 0.1796, 0.9135], ["Ti", 0.206, 0.2145, 0.7638], ["Sc", 0.3358, 0.6826, 0.8749], ["O", 0.0088, 0.5035, 0.6701], ["O", 0.3271, 0.5717, 0.7257], ["O", 0.3353, 0.6518, 0.6705], ["Sc", 0.0155, 0.8295, 0.9338], ["O", 0.1806, 0.8452, 0.6699], ["Sc", 0.3973, 0.6983, 0.7638], ["O", 0.6637, 0.8354, 0.9615], ["O", 0.3552, 0.8467, 0.9057], ["O", 0.6586, 0.3557, 0.6701], ["O", 0.3162, 0.2026, 0.8595], ["O", 0.3126, 0.3211, 0.909], ["Ti", 0.57, 0.4759, 0.757], ["O", 0.9217, 0.7527, 0.7232], ["O", 0.4705, 0.1053, 0.8348], ["O", 0.5281, 0.7747, 0.8464], ["Ti", 0.2883, 0.9492, 0.763], ["O", 0.3368, 0.1703, 0.9622], ["O", 0.2493, 0.2791, 0.8052], ["Ti", 0.004, 0.3602, 0.9344], ["O", 0.0225, 0.512, 0.7352], ["O", 0.8911, 0.038, 0.7892], ["Sc", 0.4939, 0.2872, 0.9344], ["O", 0.2226, 0.8244, 0.7273], ["O", 0.358, 0.4987, 0.859], ["Sc", 0.2365, 0.451, 0.8194], ["O", 0.1443, 0.9965, 0.9013], ["O", 0.5158, 0.0008, 0.6719], ["O", 0.8655, 0.3357, 0.9038], ["O", 0.1597, 0.3392, 0.6712], ["O", 0.1457, 0.5714, 0.8491], ["O", 0.7018, 0.5843, 0.7888], ["Ti", 0.4839, 0.6697, 0.6999], ["O", 0.7325, 0.0572, 0.8489], ["O", 0.6072, 0.8275, 0.7855], ["O", 0.8338, 0.3957, 0.7832]]}, "definitions": "The barrier for holes is the channel's valence edge less the insulator's, and that for electrons is the insulator's conduction edge less the channel's. By our own rule, the glass's valence edge passes over one filled level for every 20 anions, which in oxides usually puts it 0.2 to 0.7 eV under the highest, and with nitrogen can put it further. Its conduction edge passes over up to as many empty levels that are spread over fewer than ten atoms.", "run_times": ["r²SCAN and HSE06 on the channel's crystal (8 atoms): 8 s on 16 vCPUs (Intel Xeon).", "melt, quench and vibrations of the glass with PET-MAD, 6 runs (110 atoms): 2,311 to 3,301 s each on 4 vCPUs (AMD EPYC).", "r²SCAN relaxation of the glass in the DFT code, 6 runs (110 atoms): 186 to 826 s each on 16 vCPUs (AMD EPYC, Intel Xeon).", "levels of the glass in the DFT code, once with HSE06 and twice with dielectric-dependent PBE0, 6 runs (110 atoms): 238 to 871 s each on 16 vCPUs (AMD EPYC, Intel Xeon).", "melt and quench of the insulator on the channel with PET-MAD, 10 runs (279 atoms): 849 to 1,661 s each on 16 vCPUs (AMD EPYC, Intel Xeon).", "r²SCAN relaxation of the stack in the DFT code, 10 runs (375 atoms): 186 to 400 s each on 16 vCPUs (AMD EPYC, Intel Xeon)."]}